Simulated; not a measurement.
{"formula": "Cu2Mn3TiS8", "space_group": "R-3m", "property": "magnetic ground state among collinear orders", "method": {"name": "r²SCAN", "program": "dft", "known_error": "On metals of V to Ni other than oxides and halides in our tests, it told rightly whether a magnet has a net moment or is an antiferromagnet in 82 of 96, made strong magnets' net moments 14% too large on average, and gave moments to 13 of 22 that have no magnetic order. Its competing phases and elements may have used any of our builds. Put on one zero, their energies agreed within 0.13 meV per atom in nine of ten, but about one magnetic run in fifty ended in another state."}, "notes": ["The moments are spins alone, and a site's is that within a sphere whose radius is about 0.4 of its atom's shortest bond.", "A label such as S1 counts that element's sites, in the structure's order.", "The polarisation is averaged over about 0.1 eV.", "Moments that are too large can reverse the polarisation's sign, as they do in iron.", "Without a U, r²SCAN can turn an insulating sulfide or selenide with moments into a metal, as r²SCAN did GaV₄S₈ in our tests, though most such metals had no gap in HSE06 either.", "r²SCAN can give a metal moments that are too large, or that the real one lacks, and can choose the wrong order."], "caution": "Some of these results are doubtful; see the notes after them.", "structure": {"cell": {"a": 7.067, "c": 17.031}, "sites": [["Cu", "6c", 0, 0, 0.376], ["Mn", "9d", 0.5, 0, 0.5], ["Ti", "3a", 0, 0, 0], ["S", "6c", 0, 0, 0.244], ["S", "18h", 0.1586, 0.8414, 0.0859]], "relaxed_in": "r²SCAN", "starting_structure": "a calculated one, made by putting other elements into a structure from the Materials Project or the Crystallography Open Database and relaxing it with the learned potential PET-OMat"}, "values": {"magnetic_order": "ferromagnetic", "kind_of_order_is_decided_in_this_method": true, "net_moment_μB_per_formula_unit": 11.0, "magnetisation_T": 0.52, "site_moments_μB": {"Cu": -0.12, "Mn": 3.6, "Ti": 0.28, "S1": -0.07, "S2": -0.07}, "spin_polarisation_at_fermi_level_percent": 99, "list_of_orders": [{"order": "parallel spins", "energy_meV_per_magnetic_atom": 0}, {"order": "spins opposed in none of the Mn–Mn pairs at 3.53 Å, half at 6.03 Å and none at 6.12 Å", "energy_meV_per_magnetic_atom": 32}, {"order": "spins opposed in 2/3 of the Mn–Mn pairs at 3.53 Å, 2/3 at 6.03 Å and 2/3 at 6.12 Å", "energy_meV_per_magnetic_atom": 33}, {"order": "spins opposed in 1/3 of the Mn–Mn pairs at 3.53 Å, 1/3 at 6.03 Å and 2/3 at 6.12 Å", "energy_meV_per_magnetic_atom": 58}]}, "ground_state": {"method": "r²SCAN", "program": "dft", "energy_above_hull_meV_per_atom": 5}, "notes_on_the_results": {"notes": ["By their coarse meshes of k-points, the list's energies can be several meV off.", "This is the lowest state found from eight collinear starts. The list's distances and energies, per Mn, are from rougher runs with fewer k-points, on the structure relaxed from parallel spins. With the two compared states relaxed and with the full k-points, the best other state (spins opposed in 2/3 of the pairs at 3.53 Å, 2/3 at 6.03 Å and 2/3 at 6.12 Å) lies 26 meV per Mn higher. The list leaves out further states, from +66 up.", "The minority spin has a gap of 0.19 eV, with the Fermi level within 0.05 eV of its upper edge."]}}